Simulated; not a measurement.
{"property": "binding energies and charge levels of a defect pair", "host": "silicon", "formula": "Si", "space_group": "Fd-3m", "defect": "Ga on a site of Si next to an interstitial Li", "symbol": "Ga_Si–Li_i", "method": "The defects' values and the gaps are calculated by DFT, and not measured. The main ones are the hybrid HSE06's, with r²SCAN's beside them where those were obtained. The program is the DFT code, a plane-wave PAW code, at 420 eV, with one mean-value k-point in each supercell. In every functional the cell is held at r²SCAN's lattice, and the host's sites and the distances between them are r²SCAN's. At each charge r²SCAN relaxed many starts in the small cell (sites, bonds made or broken, spins and random moves), and the best of those in the main cell. HSE06 then relaxed the best few at the charges that might be stable, with further starts where a carrier might settle on one atom. In the main cell the lowest states' energies add r²SCAN's change from that k-point to a 2×2×2 mesh. Charged cells have Kumagai and Oba's correction (Phys. Rev. B 89, 195205), by our own code, with the static permittivity. Band edges are the perfect crystal's in the same functional, a hybrid's from a coarse mesh plus r²SCAN's change to a fine one, and they aren't shifted to the measured gap. As a check of the size, r²SCAN's lowest structures were relaxed again in the large cell. There is no spin–orbit coupling, dispersion term or vibrational energy. Each run's spin is collinear and fixed. Open shells with no net spin were tried only on dangling bonds in a covalent crystal, or where some moments had turned over by themselves. Holes on separate anions were mostly tried only with parallel spins, so their net spin is undecided.", "known_error": "Against 60 measured levels of pairs, most of them in Si and none a deep one in an oxide, this method's HSE06 missed by 0.09 eV on average and by at most 0.42, so close levels or spins may be in the wrong order, and 14 of the 60 came out metastable or at or beyond a band's edge. Against 18 measured binding energies HSE06 missed by 0.21 eV on average and by at most 0.74, nearly always binding too strongly. Other functionals' values weren't checked against measurements. Levels in wide-gap oxides and nitrides are probably less sure, since they move with the share of exact exchange. The large cell moved about 95% of r²SCAN's levels and bindings by 0.09 eV or less, though it tends to move a layered host's further. Searching 61 defects again, with three times the random moves, found a lower state in HSE06 for 5 of them, by 0.2 to 0.5 eV, and at 7 of 183 stable charges.", "definitions": "The two parts are nearest neighbours of their kinds of site, and an interstitial lies beside its partner or on an atom beside it. A binding energy is the separate parts' energy less the pair's, so it's positive where they attract. At a fixed charge the parts share it in the cheapest way that their counted states allow, which may leave a hole (h⁺) or an electron (e⁻) to the crystal. At a given Fermi level each has its own stable charge, and electrons come and go at that level. A neutral defect is the lowest of its neutral state and its charged ones with their carriers given to the crystal, at the band's edge or self-trapped. Each charge has the lowest sites, shape and spin that were found for it, so a level may join states on unlike sites. Levels are thermodynamic. Stable charges, structures and unlabelled values are HSE06's. A level at or just beyond an edge is of a localised state, and may lie inside the real gap, above all where HSE06's is too narrow. Another functional's values are for the same charges, from its own valence band, and may lie outside its own gap. They're left out where no such state was obtained in it, or its lowest isn't counted. A state isn't counted if a carrier has over 30% of its weight spread on the far half of the atoms, so shallow, hydrogen-like levels are missing, and such a donor or acceptor shows as charged across the gap. Nor is one in which the host breaks down at an extreme charge, by joining its anions with more holes than the parts bring or by further atoms leaving their sites, though most that have a milder charge's shape do count, as do most pairs with v_O at +2. Such states weren't searched in full. A state's energy is its cell's less the perfect cell's, with its electrons exchanged at the valence band's top and no reservoir for its atoms. Its nearest atoms are in Å from its middle. An atom's moment is the spin in its share of the cell, which can be a neighbour's dangling bond's. A small v is a vacancy.", "notes_with_values_in_HSE06_unless_they_name_another_method": [], "band_gap_eV": {"HSE06": 1.14, "r2SCAN": 0.77}, "binding_energies": {"at_fixed_charge": [{"reaction": "Ga_Si(-1) + Li_i(+1) → Ga_Si–Li_i(0)", "binding_eV": {"HSE06": 0.58, "r2SCAN": 0.57, "r2SCAN_in_the_large_cell": 0.57}}], "by_fermi_level_in_HSE06": [{"fermi_level": "the valence band's top", "reaction": "Ga_Si(-1) + Li_i(+1) → Ga_Si–Li_i(0)", "binding_eV": {"HSE06": 0.58}}, {"fermi_level": "mid-gap", "reaction": "Ga_Si(-1) + Li_i(+1) → Ga_Si–Li_i(0)", "binding_eV": {"HSE06": 0.58}}, {"fermi_level": "the conduction band's bottom", "reaction": "Ga_Si(-1) + Li_i(+1) → Ga_Si–Li_i(0)", "binding_eV": {"HSE06": 0.58}}], "between_neutral_defects_in_HSE06": {"binding_eV": {"HSE06": 1.73}, "with_their_carriers_in_the_crystal": ["Ga_Si(-1)", "Li_i(+1)"]}}, "stable_charges_in_HSE06": [0], "charge_transition_levels": [], "parts_alone": {"Ga_Si": {"stable_charges_in_HSE06": [-1], "charge_transition_levels": []}, "Li_i": {"stable_charges_in_HSE06": [1], "charge_transition_levels": []}}, "states": [{"method": "HSE06, with r²SCAN's change to the finer mesh in its energy", "charge": 0, "stable_for_fermi_levels_eV": [0.0, 1.14], "net_spin_μB": 0, "structure": "One Ga lies on a 4-fold site of Si, with 4 Si at 2.35 to 2.44 Å and 1 Li at 2.39 Å. One Li lies between the sites, with 1 Ga at 2.39 Å and 9 Si at 2.48 to 2.80 Å. Those two atoms are 2.39 Å apart.", "energy_eV": {"HSE06": -3351.921}, "of_which_Kumagai_Oba_correction_eV": 0, "nearest_atoms": ["Ga 0.69 0.69 0.69", "Li -0.69 -0.69 -0.69", "Si 2.04 2.04 2.05", "Si 2.00 -0.77 -0.76", "Si -0.76 -0.77 2.00", "Si -0.76 2.00 -0.76", "Si -2.16 0.67 -2.16", "Si 0.67 -2.16 -2.15", "Si -2.16 -2.16 0.67", "Si -3.48 -0.75 -0.74", "Si -0.75 -0.75 -3.48", "Si -0.75 -3.48 -0.74"], "next_state_found": {"method": "HSE06, with r²SCAN's change to the finer mesh in its energy", "higher_by_eV": {"HSE06": 0.12}, "net_spin_μB": 0, "structure": "One Ga lies on a 4-fold site of Si, with 4 Si at 2.38 to 2.43 Å and 1 Li at 2.68 Å. One Li lies between the sites, with 9 Si at 2.41 to 2.80 Å and 1 Ga at 2.68 Å. Those two atoms are 2.68 Å apart."}}], "search": {"charges_tried": [-2, -1, 0, 1, 2], "r2SCAN_relaxations_in_the_small_cell": 240, "r2SCAN_relaxations_in_the_main_cell": 6, "HSE06_relaxations": 2}, "host_crystal": {"lattice": "relaxed in r²SCAN", "primitive_cell_Å": ["0.0000 2.7221 -2.7221", "-2.7221 -2.7221 0.0000", "0.0000 2.7221 2.7221"], "atoms_Å": ["Si -2.0415 0.6805 -2.0416", "Si -0.6805 2.0416 2.0416"], "static_permittivity_in_r2SCAN_xx_yy_zz": [11.7, 11.7, 11.7], "supercells": {"small": {"atoms": 64, "nearest_image_Å": 10.9}, "main": {"atoms": 216, "nearest_image_Å": 16.3, "matrix": [[-3, -6, -3], [-3, 0, 3], [-3, 0, -3]], "k_point": [0.23, -0.23, -0.25]}, "large": {"atoms": 512, "nearest_image_Å": 21.8}}}, "run_times": ["search of many r²SCAN relaxations, four at a time, in the small cell, 9 runs (64 to 65 atoms): 311 to 880 s each on 16 vCPUs (AMD EPYC).", "r²SCAN relaxation, in the main cell, 7 runs: 70 to 506 s each on 8 vCPUs (AMD EPYC, Intel Xeon).", "HSE06 band edges, in the primitive cell (2 atoms): 7 s on 32 vCPUs (AMD EPYC).", "r²SCAN band edges, in the primitive cell, 2 runs (2 atoms): 6 to 14 s each on 32 vCPUs (AMD EPYC).", "HSE06 relaxation, in the main cell, 3 runs: 7 to 8 s each on one H100.", "r²SCAN single point, in the main cell on 2×2×2 k-points, 5 runs: 87 to 119 s each on 16 vCPUs (AMD EPYC).", "r²SCAN single point, in the main cell, 2 runs: 61 to 68 s each on 8 vCPUs (AMD EPYC).", "r²SCAN relaxation, in the large cell: 113 s on 32 vCPUs (AMD EPYC).", "r²SCAN relaxation, in the large cell: 8 s on one H100."]}